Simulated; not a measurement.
{"formula": "MgNi6ZnN2", "space_group": "Fm-3m", "property": "Bader charges", "method": {"name": "r²SCAN, with Bader's analysis of the density", "program": "our DFT code", "known_error": "In our tests on over 100 crystals, our DFT code's and VASP's mean charges of an element differed by 0.01 e in the median, and by about 0.3 e at most, in perchlorates, where our DFT code's match a calculation with all the electrons."}, "notes": ["A Bader charge is not an oxidation state: in a salt it's usually smaller, and in an alloy it also counts how the atoms share the space.", "Our own script averages the atoms' charges, and gives any maximum of the density on a bond between two like atoms of a non-metal or metalloid to those atoms.", "Electrons between the atoms, as in an electride, count as an atom's unless the density has a maximum there."], "values": {"mean_charges_e": {"Mg": 1.58, "Ni": 0.11, "Zn": 0.28, "N": -1.26}, "mean_basin_volumes_Å3": {"Mg": 5.3, "Ni": 12.0, "Zn": 12.5, "N": 7.8}}, "structure": {"cell": {"a": 7.5}, "sites": [["Mg", "4a", 0, 0, 0], ["Ni", "24d", 0, 0.25, 0.25], ["Zn", "4b", 0.5, 0.5, 0.5], ["N", "8c", 0.25, 0.25, 0.25]], "relaxed_in": "r²SCAN", "starting_structure": "a calculated one, made by putting other elements into a structure from the Materials Project or the Crystallography Open Database and relaxing it with the learned potential PET-OMat"}, "ground_state": {"method": "r²SCAN", "program": "our DFT code", "energy_above_hull_meV_per_atom": 58, "magnetic_order": "none"}, "run_times": {"this_property": ["Our DFT code, r²SCAN single point with Bader charges (10 atoms, 1,024 k-points): 24 s on 4 vCPUs (AMD EPYC)."]}}